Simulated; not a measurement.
{"formula": "Ta3NbC", "space_group": "C2/m", "property": "plasma frequency and Fermi velocity", "method": {"name": "r²SCAN", "program": "The DFT code and BoltzTraP2 26.3.1", "known_error": "In our tests on 28 metals, its plasma frequencies missed the measured ones by 13% in the median and were mostly too high, most of all in the magnets Fe and FeSn, at 1.7 and 2.6 times the measured."}, "notes": ["BoltzTraP2 interpolated the bands from 1077 irreducible k-points. The sums over the Fermi surface are at 300 K, without spin–orbit coupling. The plasma frequency is Drude's, unscreened. All electrons are taken to have one mean free path λ, which isn't calculated. Correlations that make electrons heavier are left out."], "values": {"plasma_frequency_eV": 5.09, "rms_fermi_velocity_1e5_m_per_s": 5.11, "resistivity_times_mean_free_path_1e-16_ohm_m2": 10.2, "lowest_plasma_frequency_eV": 3.1, "highest_plasma_frequency_eV": 6.83, "resistivity_times_mean_free_path_along_best_axis_1e-16_ohm_m2": 5.87, "resistivity_times_mean_free_path_along_worst_axis_1e-16_ohm_m2": 25.9}, "structure": {"cell": {"a": 19.515, "b": 3.199, "c": 5.127, "beta": 102.43}, "sites": [["Ta", "4i", 0.0573, 0, 0.2917], ["Ta", "4i", 0.1837, 0, 0.8615], ["Ta", "4i", 0.3161, 0, 0.638], ["Nb", "4i", 0.4415, 0, 0.2079], ["C", "4i", 0.25, 0, 0.25]], "relaxed_in": "r²SCAN", "starting_structure": "a calculated one from the Alexandria database"}, "ground_state": {"method": "r²SCAN", "program": "dft", "energy_above_hull_meV_per_atom": 90, "magnetic_order": "none"}, "notes_on_the_results": {"notes": ["The plasma frequency is 6.83 eV along b, 4.65 at 2° from c and 3.10 at 2° from the normal to the bc plane, with a root mean square of 5.09. On their own k-mesh, these sums have 0.59 states per eV and atom at the Fermi level.", "The resistivity times λ is 5.87 × 10⁻¹⁶ Ω m² along b, 11.8 along c and 25.9 normal to the bc plane, with a harmonic mean of 10.2."]}, "run_times": {"this_property": ["r²SCAN single point with band energies, 5 runs (10 atoms, 288 k-points): from 11 s (bands at 320 k-points) to 31 s (bands at 1,077 k-points) on 16 vCPUs (AMD EPYC), summing to 95 s.", "BoltzTraP2, band interpolation and Boltzmann transport, 3 runs (10 atoms, 9 bands): from 6 s (429 irreducible k-points) to 15 s (1,077 irreducible k-points) on 4 vCPUs (AMD EPYC), summing to 28 s.", "Together these used 27 vCPU-minutes."]}}